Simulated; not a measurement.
{"formula": "Sc2RuAl3", "space_group": "P6_3/mmc", "property": "relaxed structure and formation energy", "method": {"name": "r²SCAN", "program": "dft", "known_error": "On alloys and other crystals with few anions or none in our tests, it missed measured formation enthalpies by 0.05 eV per atom and volumes by 1.5% on average."}, "notes": ["A learned potential took the relaxation's first steps, and DFT finished it. No distortion of lower symmetry was looked for, except any that an order of spins or orbitals brings, so the crystal may be unstable against one.", "The hull is built from a list of measured and predicted phases of these elements, in the same method. Most of those were relaxed by a learned potential and then loosely by DFT, which in a few left the potential's cell as it was.", "In our tests the cohesive energies of 22 transition metals missed by 0.4 eV per atom on average, and a compound carries its elements' errors in proportion.", "The states at the Fermi level are averaged over about 0.1 eV.", "The formation energy is relative to hcp Sc (ferromagnetic in r²SCAN, unlike the real metal; the moments lower it by about 40 meV per atom), hcp Ru and fcc Al.", "Our list of phases has no other structure of this formula, so none was compared."], "caution": "Some of these results are doubtful; see the notes after them.", "structure": {"cell": {"a": 5.276, "c": 8.539}, "sites": [["Sc", "4f", "1/3", "2/3", 0.0549], ["Ru", "2a", 0, 0, 0], ["Al", "6h", 0.8353, 0.6706, 0.25]], "relaxed_in": "r²SCAN", "before_relaxation": {"source": "a calculated one from the Materials Project", "space_group": "P6_3/mmc", "cell": {"a": 5.278, "c": 8.54}, "sites": [["Sc", "4f", "1/3", "2/3", 0.0551], ["Ru", "2a", 0, 0, 0], ["Al", "6h", 0.8353, 0.6706, 0.25]]}}, "values": {"formation_energy_eV_per_atom": -0.698, "energy_above_hull_meV_per_atom": 0, "cohesive_energy_eV_per_atom": 4.89, "band_gap_eV": 0.0, "states_at_fermi_level_per_eV_per_atom": 0.63, "unenhanced_sommerfeld_coefficient_mJ_per_K2_per_mol_of_atoms": 1.49, "density_g_per_cm3": 4.39, "volume_Å3_per_atom": 17.15, "magnetic_order": "ferromagnetic", "kind_of_order_is_decided_in_this_method": false, "net_moment_μB_per_formula_unit": 0.43, "dimensions_of_bonding": 3, "is_polar": false, "nearest_neighbours_Å": {"Al–Al": 2.61, "Ru–Al": 2.61, "Sc–Al": 3.03}, "neighbours": {"Sc": "9 Al (3 at 3.03 and 6 at 3.12 Å), 3 Ru at 3.08 Å and 4 Sc (3 at 3.19 and 1 at 3.33 Å)", "Ru": "6 Al at 2.61 Å and 6 Sc at 3.08 Å [icosahedron]", "Al": "4 Al (2 at 2.61 and 2 at 2.67 Å), 2 Ru at 2.61 Å and 6 Sc (2 at 3.03 and 4 at 3.12 Å) [icosahedron]"}, "lowest_mixture_of_other_formulas": [{"formula": "Sc6Ru5Al7", "space_group": "P6_3/mcm", "share_of_atoms": 0.6, "formation_energy_eV_per_atom": -0.714, "structure_is_by_analogy": true}, {"formula": "ScAl2", "space_group": "Fd-3m", "share_of_atoms": 0.4, "formation_energy_eV_per_atom": -0.53, "structure_is_from": "the Materials Project"}], "energy_above_that_mixture_meV_per_atom": -57}, "notes_on_the_results": {"notes": ["The relaxed crystal is itself among the listed phases, one from the Materials Project, and the Materials Project or the COD lists a sample in its space group.", "The magnetic order is undecided, since the lowest states are too close to rank with confidence. DFT often gives a metal weak moments that the real one lacks, so this one's may not be real."]}, "run_times": {"relaxation_and_ground_state": ["r²SCAN single point, 8 runs (12 atoms): from 9 s to 71 s (both of those: 320 k-points, spin-polarised, light settings) on 4 vCPUs (AMD EPYC), summing to 4.6 min.", "r²SCAN single point, 4 runs (spin-polarised): from 22 s (12 atoms, 320 k-points, light settings) to 38 s (24 atoms, 160 k-points, light settings) on 16 vCPUs, summing to 2.0 min.", "r²SCAN relaxation (12 atoms, 245 k-points, 5 steps): 9 s on 16 vCPUs (AMD EPYC).", "r²SCAN single point with band energies (12 atoms, 600 k-points, bands at 125 k-points, spin-polarised): 37 s on 16 vCPUs (AMD EPYC).", "Together these used 63 vCPU-minutes."]}}